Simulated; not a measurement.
{"what": "The least recoil energy that knocks Hf off a surface, as in sputtering and in the ion step of plasma atomic layer etching", "surface": "a rearranged form of bare monoclinic HfO₂(001)", "kick": "It's given to the Hf atom, 50° from the outward normal, towards one azimuth that was drawn at random from those with no atom straight ahead.", "series": "Other records change the material, its ending, the modifier, its coverage, the kicked atoms or the angle.", "method": "Born–Oppenheimer molecular dynamics in plane-wave PAW DFT, with r²SCAN in VASP, a cutoff of 400 eV and no dipole correction. It has Γ alone, Gaussian smearing of 0.08 eV, whose free energy it follows, and the PAW files Hf_pv and O.", "search": "The kicked atoms are given one common velocity, and the rest start still, at 0 K. Velocity Verlet moves them on VASP's forces, with no thermostat and a time step that keeps each move under about 0.1 Å. As bonds stretch, the electrons are solved again from spin-polarised starts, and a lower state is taken. A trial near the threshold then goes back to about where that state became the lower. The energy that it still gains is added to the outward motion of the kicked atoms and their ligands. A trial ends once the leading atom has turned back, or has come clear, with whatever it carries, by 2.5 Å more than the covalent radii's sum and at least 4 Å, or by 0.8 Å less once it's over the whole slab and pulled by under 0.2 eV/Å. One that does neither in 1.6 ps or 700 steps, or that nears the slab's next image, counts as not leaving. One that is clear counts as leaving if it has energy to spare. That is its kinetic energy along the normal, less the binding that remains and the numerical drift of the total energy, of which a hot molecule, or one with atoms that weren't kicked, is charged only its rise's share. The binding comes from the slab and the fragment calculated apart, each neutral and as it stands. Kicks are tried until one that takes it off and one that doesn't lie within 6%. That assumes that a stronger kick never does less, which can fail where the atom runs into others or can take them with it. Where that seemed likely, a weaker kick was tried too.", "limits": "This is one site and one direction, and counts only the first flight. What leaves is taken to be neutral, and the electrons stay in their lowest state that was found. Their total spin is free to change, which a real flight may be too quick for, and would then cost more. There are no vibrations, which would spread the threshold, and no spin–orbit coupling, which would lower it for a heavy open-shell atom. It isn't the ion energy at which sputtering begins, since an ion passes on only part of its energy, and that has to be turned outwards.", "check_against_measurements": "Three thresholds in r²SCAN were checked against electron-beam damage. A threshold's largest part is the energy to free an atom, which was checked by 24 elements' cohesive energies, without zero-point or spin–orbit terms. In r²SCAN those are a mean of 0.36 eV (6%) off, and the differences between elements 0.51 eV (25%), of which 94% have the right sign. The three thresholds meet the marks that were set beforehand, and those differences miss theirs, of 20%. Neither check has a surface of this sort, so it's unchecked.", "slab": "Hf₃₂O₆₄, over 106 Å². The slab was cut from the bulk crystal, with 4 trilayers, of which the lowest is held. Its back is bare and relaxed. All that, and any count in its name, describes the surface as it was first made. A further search with nothing added, on learned potentials and then in DFT, found a rearranged form, which is the start here. Its energy against the first, in eV a cell, is -0.35 in r²SCAN+rVV10, -0.07 in RPBE and -0.15 in rev-vdW-DF2. Back bonds broken: 2 Hf–O. New ones: 2 Hf–O. A real surface needn't have this form. Its lattice is r²SCAN+rVV10's, from our DFT code. Its free atoms were relaxed in r²SCAN in VASP, to a largest force of 0.04 eV/Å.", "threshold_in_r²SCAN": {"eV": 40.5, "between_eV": [38.9, 41.04], "found": "where the spare energy vanishes, by interpolation", "the_Hf_leaves_just_above_it_as": "HfO₂", "note": "After a kick of 38.9 eV, HfO₂ comes clear, but too slowly along the normal to get away. It then still has 11.2 eV of sideways motion, and wasn't followed further, so it might bounce off, and a kick under this threshold remove it in the end."}, "the_kicked_atoms": {"about": "In r²SCAN, before the kick. Bonds are judged by distance, up to 1.25 times the covalent radii's sum, but none is counted between a compound's cations, and only one for an H on a non-metal. Bader's charges scatter by about 0.1 e between like atoms.", "kicked_mass_Da": 178.5, "depth_of_the_Hf_under_the_highest_atom_Å": 0.92, "bonds_to_the_rest_Å": {"Hf–O": [1.92, 2.0, 2.04, 2.1, 2.19]}, "in_the_way": "Going straight, a kicked Hf would pass 3.27 Å from Hf 86. They're 5.09 Å apart at rest, and their covalent radii sum to 3.50.", "Bader_charges_e": {"the_kicked_Hf": 2.56, "mean_of_the_atoms_that_hold_it": {"O": -1.28}}, "the_slab's_gap_on_these_k_points_eV": 4.29}, "frozen_removal_energy": {"about": "The energy to take the kicked atoms far away with every atom frozen, theirs and the slab's, as single points on the r²SCAN structure. The slab and the free atoms are each neutral, and each the lowest that a few starting spins led to. The other methods start from r²SCAN's electronic states, and only rVV10 has long-range dispersion. Nothing relaxes, so it's more than a desorption energy.", "eV": {"r²SCAN": 23.26, "r²SCAN+rVV10": 23.56, "PBEsol": 23.49, "RPBE": 21.19, "HSE06": 23.26}, "the_methods": "agree that it costs energy", "spread_eV": 2.37, "spread_%_of_r²SCAN's": 10.2, "moments_in_r²SCAN_μB": {"free Hf": 2, "the slab that is left": 3.98}}, "trials_in_r²SCAN": [{"kick_eV": 33.06, "outcome": "the Hf turned back", "after_fs": 226, "steps_calculated": 130, "highest_rise_Å": 3.79, "drift_of_the_total_energy_%_of_the_kick": 1.6}, {"kick_eV": 36.87, "outcome": "the Hf turned back", "after_fs": 288, "steps_calculated": 174, "highest_rise_Å": 4.33, "drift_of_the_total_energy_%_of_the_kick": 1.4}, {"kick_eV": 38.9, "outcome": "HfO₂ comes clear, but would fall back", "after_fs": 300, "steps_calculated": 188, "highest_rise_Å": 4.9, "kinetic_energy_along_the_normal_eV": 0.14, "binding_that_remains_eV": 0.31, "spare_eV": -0.36, "drift_of_the_total_energy_%_of_the_kick": 1.7}, {"kick_eV": 41.04, "outcome": "HfO₂ leaves", "after_fs": 295, "steps_calculated": 201, "highest_rise_Å": 5.34, "kinetic_energy_along_the_normal_eV": 0.62, "binding_that_remains_eV": 0.32, "spare_eV": 0.13, "drift_of_the_total_energy_%_of_the_kick": 1.4}, {"kick_eV": 43.3, "outcome": "HfO₂ leaves", "after_fs": 285, "steps_calculated": 208, "highest_rise_Å": 5.64, "kinetic_energy_along_the_normal_eV": 1.07, "binding_that_remains_eV": 0.3, "spare_eV": 0.6, "drift_of_the_total_energy_%_of_the_kick": 1.3}, {"kick_eV": 45.68, "outcome": "HfO₂ leaves", "after_fs": 284, "steps_calculated": 220, "highest_rise_Å": 5.48, "kinetic_energy_along_the_normal_eV": 0.66, "binding_that_remains_eV": 0.28, "spare_eV": 0.22, "drift_of_the_total_energy_%_of_the_kick": 1.3}, {"kick_eV": 51.12, "outcome": "HfO₂ leaves", "after_fs": 172, "steps_calculated": 146, "highest_rise_Å": 5.13, "kinetic_energy_along_the_normal_eV": 4.94, "binding_that_remains_eV": 0.16, "spare_eV": 4.6, "gained_by_changes_of_spin_state_eV": 0.07, "drift_of_the_total_energy_%_of_the_kick": 0.9}], "the_slowest_flight_that_left": {"about": "In r²SCAN, after the kick of 41.04 eV. The rise, the kinetic energy and the pull are along the normal, for the centre of mass of the kicked atoms with any ligands that hung on them, less any that have broken away. Their moment is that within the PAW spheres, which hold only part of it.", "columns": ["fs", "rise_Å", "kinetic_energy_eV", "the_cell's_potential_energy_eV", "pull_back_eV_per_Å", "moment_μB"], "rows": [[12.3, 0.52, 16.02, 3.59, 2.75, 0.0], [25.65, 1.06, 13.86, 8.0, 5.37, 0.0], [38.64, 1.53, 10.85, 10.73, 6.75, 0.0], [54.2, 2.03, 8.54, 13.03, 2.87, 0.0], [71.0, 2.51, 6.3, 14.32, 3.58, 0.0], [90.57, 3.01, 5.85, 14.54, 3.65, 0.0], [113.46, 3.52, 3.81, 16.35, 2.55, 0.0], [140.83, 4.0, 1.87, 17.95, 2.86, 0.0], [188.01, 4.5, 0.99, 18.53, -3.59, 0.0], [240.77, 5.0, 0.81, 19.94, 4.36, 0.0]], "hardest_pull_eV_per_Å": 7.93, "at_a_rise_of_Å": 4.3, "as_HfO₂_comes_clear": {"angle_from_the_normal_deg": 78, "kinetic_energy_of_its_sideways_motion_eV": 12.77, "kinetic_energy_of_its_rotation_and_vibration_eV": 1.64, "kinetic_energy_of_the_slab_eV": 6.15, "largest_move_of_an_atom_of_the_slab_Å": 2.5}}, "least_energy_of_a_particle_that_could_give_the_kick": {"about": "By the kinematics of one elastic head-on collision, from the r²SCAN threshold. They hold only for one direct hit from behind the atom, as by an electron that has crossed a thin foil, and aren't thresholds for a plasma's ions.", "an_ion_eV": {"He": 472.0, "Ne": 111.0, "Ar": 67.7, "Kr": 46.5, "Xe": 41.4}, "an_electron_keV": 1390.0}, "tests_of_the_method": {"The frozen removal energy in r²SCAN on a shifted 2×2 mesh": {"eV": 23.3, "difference_eV": 0.04, "difference_%": 0.2}}, "structure": {"about": "In Å, with atoms counted from 0.", "cell": [[10.179, 0.0, 0.0], [0.0, 10.368, 0.0], [0.0, 0.0, 24.0]], "symbols": ["O", "O", "O", "O", "O", "O", "O", "O", "Hf", "Hf", "Hf", "Hf", "Hf", "Hf", "Hf", "Hf", "O", "O", "O", "O", "O", "O", "O", "O", "O", "O", "O", "O", "O", "O", "O", "O", "Hf", "Hf", "Hf", "Hf", "Hf", "Hf", "Hf", "Hf", "O", "O", "O", "O", "O", "O", "O", "O", "O", "O", "O", "O", "O", "O", "O", "O", "Hf", "Hf", "Hf", "Hf", "Hf", "Hf", "Hf", "Hf", "O", "O", "O", "O", "O", "O", "O", "O", "O", "O", "O", "O", "O", "O", "O", "O", "Hf", "Hf", "Hf", "Hf", "Hf", "Hf", "Hf", "Hf", "O", "O", "O", "O", "O", "O", "O", "O"], "positions": [[4.043, 3.686, 2.0], [4.043, 8.87, 2.0], [9.132, 3.686, 2.0], [9.132, 8.87, 2.0], [1.29, 1.035, 2.263], [1.29, 6.219, 2.263], [6.38, 1.035, 2.263], [6.38, 6.219, 2.263], [2.806, 4.949, 2.895], [2.806, 10.134, 2.895], [7.896, 4.949, 2.895], [7.896, 10.134, 2.895], [0.106, 2.399, 3.099], [0.106, 7.583, 3.099], [5.196, 2.399, 3.099], [5.196, 7.583, 3.099], [1.55, 3.67, 3.667], [1.55, 8.854, 3.667], [6.64, 3.67, 3.667], [6.64, 8.854, 3.667], [3.633, 1.3, 3.998], [3.633, 6.484, 3.998], [8.723, 1.3, 3.998], [8.723, 6.484, 3.998], [3.912, 3.978, 4.606], [3.924, 9.162, 4.564], [9.001, 3.978, 4.606], [9.013, 9.162, 4.564], [0.869, 1.602, 4.998], [0.864, 6.782, 4.985], [5.958, 1.602, 4.998], [5.954, 6.782, 4.985], [2.46, 2.815, 5.476], [2.488, 7.969, 5.442], [7.55, 2.815, 5.476], [7.578, 7.969, 5.442], [4.746, 0.224, 5.813], [4.756, 5.418, 5.831], [9.835, 0.224, 5.813], [9.846, 5.418, 5.831], [1.223, 4.16, 6.31], [1.236, 9.35, 6.271], [6.313, 4.16, 6.31], [6.325, 9.35, 6.271], [3.172, 1.286, 6.74], [3.181, 6.447, 6.682], [8.262, 1.286, 6.74], [8.27, 6.447, 6.682], [3.55, 3.797, 7.217], [3.622, 9.006, 7.095], [8.64, 3.797, 7.217], [8.712, 9.006, 7.095], [0.409, 0.97, 7.692], [0.482, 6.195, 7.665], [5.498, 0.97, 7.692], [5.572, 6.195, 7.665], [2.058, 4.954, 8.1], [2.088, 10.117, 8.031], [7.147, 4.954, 8.1], [7.177, 10.117, 8.031], [4.263, 2.328, 8.52], [4.441, 7.672, 8.468], [9.352, 2.328, 8.52], [9.53, 7.672, 8.468], [0.648, 3.675, 8.946], [0.976, 8.774, 8.95], [5.738, 3.675, 8.946], [6.066, 8.774, 8.951], [2.6, 1.273, 9.382], [2.944, 6.477, 9.28], [7.69, 1.273, 9.382], [8.033, 6.477, 9.28], [3.003, 3.954, 9.874], [3.402, 9.122, 9.684], [8.092, 3.953, 9.874], [8.492, 9.122, 9.684], [4.97, 1.571, 10.419], [5.27, 6.892, 10.379], [-0.12, 1.571, 10.419], [0.181, 6.892, 10.379], [1.342, 2.935, 10.816], [1.953, 7.867, 10.71], [6.431, 2.935, 10.816], [7.042, 7.867, 10.71], [3.332, 0.435, 11.088], [4.04, 5.427, 10.933], [8.422, 0.435, 11.088], [9.13, 5.427, 10.933], [0.298, 4.252, 11.767], [2.04, 9.466, 11.823], [5.388, 4.252, 11.767], [7.13, 9.466, 11.823], [2.504, 1.904, 12.008], [2.81, 6.518, 11.916], [7.593, 1.904, 12.008], [7.899, 6.518, 11.916]], "held_atoms": [0, 1, 2, 3, 4, 5, 6, 7, 8, 9, 10, 11, 12, 13, 14, 15, 16, 17, 18, 19, 20, 21, 22, 23], "kicked_atoms": [84], "direction_of_the_kick": [0.766, -0.015, 0.643], "moves_of_over_0.2_Å_by_the_end_of_the_trial_at_41.04_eV": {"O 25": [-0.05, 0.12, 0.18], "O 27": [-0.1, 0.05, 0.24], "Hf 35": [-0.17, 0.02, 0.13], "Hf 38": [0.15, -0.01, 0.19], "O 41": [0.02, -0.14, 0.31], "O 43": [-0.09, -0.09, 0.32], "O 49": [0.19, 0.08, 0.35], "O 51": [-0.08, 0.05, 0.58], "O 52": [0.02, 0.1, 0.18], "O 54": [0.0, 0.13, 0.22], "O 55": [-0.09, -0.08, 0.2], "Hf 57": [0.25, 0.07, 0.35], "Hf 59": [-0.22, 0.02, 0.3], "Hf 60": [0.03, 0.24, -0.08], "Hf 61": [0.15, 0.06, 0.49], "Hf 62": [-0.17, -0.18, 0.11], "Hf 63": [0.29, 0.05, 0.16], "O 64": [0.14, 0.15, 0.01], "O 65": [-0.15, 0.33, 0.28], "O 66": [0.05, 0.0, 0.39], "O 67": [0.24, -0.05, 0.51], "O 68": [0.38, 0.12, -0.05], "O 69": [0.23, -0.17, 0.04], "O 70": [0.12, -0.16, 0.34], "O 72": [0.44, -0.27, 0.14], "O 73": [-0.17, -0.1, 0.31], "O 75": [0.05, -0.05, 1.76], "O 76": [1.92, -0.16, 1.58], "O 77": [0.08, 0.05, 0.55], "O 78": [0.39, -0.11, 0.12], "O 79": [-0.21, -0.02, 0.08], "Hf 80": [0.42, -0.12, -0.52], "Hf 81": [-0.29, 0.38, 0.5], "Hf 82": [0.31, 0.3, 0.31], "Hf 83": [0.36, -0.53, 0.28], "Hf 84": [10.67, -0.22, 5.34], "Hf 86": [0.37, 0.45, 0.59], "Hf 87": [0.41, -0.82, 0.42], "O 88": [0.99, -0.13, -0.12], "O 89": [-0.53, -0.16, 0.9], "O 90": [-0.16, -0.01, 0.24], "O 91": [6.31, 2.12, 6.08], "O 92": [11.98, -3.21, 5.27], "O 94": [1.27, 1.08, -0.02], "O 95": [-0.13, -1.0, -0.13]}}, "run_times": ["r²SCAN relaxation in VASP (96 atoms): 519 s on 16 vCPUs (AMD EPYC).", "single point in VASP (r²SCAN), 9 runs (93 to 96 atoms): 204 to 1,458 s each on 16 vCPUs (AMD EPYC, Intel Xeon).", "single points of a free atom or molecule in VASP, in several spin states (r²SCAN), 6 runs (1 to 3 atoms): 92 to 712 s each on 16 vCPUs (AMD EPYC, Intel Xeon).", "a leg of a r²SCAN trajectory in VASP, 32 runs (96 atoms): 605 to 5,583 s each on 16 vCPUs (AMD EPYC, Intel Xeon).", "single points in VASP (r²SCAN, r²SCAN+rVV10, PBEsol, RPBE), 2 runs (95 to 96 atoms): 193 to 1,049 s each on 16 vCPUs (AMD EPYC).", "single points of a free atom or molecule in VASP, in several spin states (r²SCAN, r²SCAN+rVV10, PBEsol, RPBE) (1 atoms): 642 s on 16 vCPUs (AMD EPYC).", "r²SCAN single point in VASP, with Bader's charges by critic2 (96 atoms): 201 s on 16 vCPUs (AMD EPYC).", "single points in VASP (r²SCAN, HSE06), 2 runs (95 to 96 atoms): 909 to 2,358 s each on 16 vCPUs (AMD EPYC, Intel Xeon).", "single points of a free atom or molecule in VASP, in several spin states (r²SCAN, HSE06) (1 atoms): 798 s on 16 vCPUs (Intel Xeon)."]}